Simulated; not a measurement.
{"fragment": "MoH2Cp2", "formula": "MoC10H12", "abbreviations": {"Cp": "cyclopentadienyl, C5H5"}, "face": "tetragonal MoSi₂(112)", "about": "Part of a network of reactions for the thermal atomic layer deposition of MoSi2 on itself. The slab was cut from the crystal at rev-vdW-DF2's lattice (a = 3.215, c = 7.867 Å), and is 8.3 Å thick, with its lowest 57% of atoms held and Si outermost. In rev-vdW-DF2 it had the lowest surface energy of 19 endings of 9 low-index faces that aren't polar, each in its smallest cell, at chemical potentials midway between those of the film's equilibria with its two neighbouring solids. In rev-vdW-DF2's tests of this slab with Cl, CO and an adatom, a finer k-mesh than the energies' moved an energy of adsorption by up to 0.02 eV (1.8%), a wider cell (where the site was the same) by 0.03 eV (2.3%), and more held layers by 0.09 eV (7.4%), where the percentages are of those energies' mean size. Its outer atoms shift off their symmetric places, in patterns that lie within 0.02 eV a cell of one another. The film is taken to be this form of the crystal, though it may grow in another, or be amorphous.", "method": "Plane-wave PAW DFT. rev-vdW-DF2 made the structures and vibrations, from starts that learned potentials proposed, and r²SCAN+rVV10, optB88-vdW and RPBE are single points on those structures. optB88-vdW is close kin to rev-vdW-DF2, so their agreement shows little, and RPBE has no dispersion, so it binds large fragments too weakly. A star marks what is adsorbed. Each fragment is alone in its cell on a clean face, where a film that grows is crowded and rough. Energies are electronic, with no zero-point energy unless they say so. The slab is Mo32Si80, with its lowest 64 atoms held, in a cell of 1.65 nm² by 27.5 Å, with a dipole correction. Its k-mesh is 2×2 shifted for structures and 2×2 shifted for energies, which are extrapolated from a Gaussian smearing of 0.2 eV. Each energy had a search for lower electronic states. rev-vdW-DF2's also tested for a magnet, and the other methods have spin only where it found one. Free molecules and solids were relaxed in rev-vdW-DF2 too, in cells and meshes of their own, and each method has one cutoff for them and the slab. Atoms count as bonded within 1.22 times the sum of their covalent radii plus 0.1 Å, and hollows of different stacking aren't told apart. Wavenumbers are with the slab held still, so by the reduced mass the stretch of a bond to one of its atoms is too low, by up to about half where that atom is much the lighter.", "search": "The learned potential PET-MAD relaxed 112 starts, which were made by bringing the free molecule down onto the face, and as that could put its centre on the slab, 72 more that were docked. It then tried 96 changes to the lowest. Another learned potential relaxed 144 more starts. DFT relaxed 4 of the proposed structures.", "known_errors": ["Against 9 binding energies of H, O and small molecules on Ru, Rh and Ir, derived from measurements, the mean absolute error was 0.33 eV (29% of the mean size) in rev-vdW-DF2, 0.49 (43%) in r²SCAN+rVV10, 0.33 (29%) in optB88-vdW and 0.29 (25%) in RPBE. In rev-vdW-DF2, all of them were too strong. RPBE's error is mostly that of NH₃ and two alkanes, which it binds too weakly or not at all. In rev-vdW-DF2, 7 differences between them of over 0.2 eV (0.61 on average) were 25% off, and 100% had the right sign. So rev-vdW-DF2 missed our pass mark (0.2 eV and 25%, with differences under 50% off and 85% right in sign). Trends between faces are barely tested. No measured case had a halogen, a precursor or a large ligand, or was on Mo or a compound.", "In all 26 whole reactions that were checked against tabulated enthalpies (of metal halides, carbonyls and RuO₄), all four methods put the way from the gaseous precursor to the film too far uphill, by a mean 1.6 to 1.9 eV a molecule (47% to 57% of the mean size). Their spread doesn't show this error, and how it's shared among the steps is unknown.", "A random 75 early fragments were searched again, about three times as hard and from another seed. In rev-vdW-DF2 that found a state over 0.1 eV lower (3% of a mean formation energy) in 6 of them, by at most 0.8 eV. The larger ones among them had had about 50 to 65 starts on PET-MAD, where later ones have 112."], "first_starts_that_became_something_else_on_PET-MAD": {"MoCp2(H2)*": 6}, "adsorption_energy_eV": {"reaction": "MoH2Cp2(g) → MoH2Cp2*", "rev-vdW-DF2": -1.34, "r²SCAN+rVV10": -1.46, "optB88-vdW": -1.41, "RPBE": -0.1, "range": "1.36 eV, 126% of their mean size (0.12 eV without RPBE)", "signs": "agree"}, "formation_energy_eV": {"reaction": "Mo(solid) + 10 CH4(g) → MoH2Cp2* + 14 H2(g)", "rev-vdW-DF2": 10.45, "r²SCAN+rVV10": 11.72, "optB88-vdW": 10.37, "RPBE": 13.02, "range": "2.65 eV, 23% of their mean size (1.35 eV without RPBE)", "signs": "agree"}, "desorption": {"about": "Whole, by detailed balance with an ideal gas, assuming that every collision sticks with no barrier, on 15 sites a nm². It may react sooner. The adsorbate's atoms vibrate harmonically on a rigid slab, with imaginary modes and those under 50 cm⁻¹ raised to that, which understates the entropy of what is loosely bound.", "°C": [200, 300, 400], "rev-vdW-DF2_zero_point_change_on_adsorbing_eV": 0.02, "free_energy_of_adsorption_at_10_Pa_eV": {"rev-vdW-DF2": [0.01, 0.28, 0.55], "r²SCAN+rVV10": [-0.1, 0.17, 0.44], "optB88-vdW": [-0.05, 0.22, 0.48]}, "log10_rate_constant_per_s": {"rev-vdW-DF2": [3.9, 6.2, 7.8], "r²SCAN+rVV10": [2.6, 5.2, 6.9], "optB88-vdW": [3.2, 5.6, 7.3], "range": [1.3, 1.0, 0.9]}, "unbound_at_this_structure_or_too_weakly_bound_for_a_rate_in": ["RPBE"]}, "in_rev-vdW-DF2": {"bonded": "Mo to 1 Si; H to 1 Si", "bonds_to_the_slab_Å": {"Mo1–Si(s)": [2.9], "H22–Si(s)": [1.9]}, "own_bonds_Å": {"Mo1–C2": 2.27, "Mo1–C4": 2.31, "C2–C4": 1.44, "Mo1–C6": 2.36, "C4–C6": 1.42, "Mo1–C8": 2.34, "C6–C8": 1.42, "Mo1–C10": 2.3, "C2–C10": 1.43, "C8–C10": 1.43, "Mo1–C12": 2.31, "Mo1–C14": 2.27, "C12–C14": 1.44, "Mo1–C16": 2.29, "C14–C16": 1.43, "Mo1–C18": 2.33, "C16–C18": 1.43, "Mo1–C20": 2.35, "C12–C20": 1.42, "C18–C20": 1.42, "Mo1–H22": 1.74, "Mo1–H23": 1.7}, "bader_charge_e": 0.23, "bader_charges_e": {"Mo1": 1.26, "C2": -0.13, "C4": -0.13, "C6": -0.09, "C8": -0.12, "C10": -0.13, "C12": -0.13, "C14": -0.13, "C16": -0.13, "C18": -0.12, "C20": -0.1}, "work_function_eV": {"clean": 4.59, "with_it": 3.13}, "largest_move_of_a_slab_atom_Å": 0.38, "wavenumbers_cm-1": "37 40 45 68 73 83 108 138 184 296 313 331 353 392 408 549 582 589 594 601 609 765 770 800 810 812 815 821 828 833 840 863 868 893 904 925 938 986 990 996 1005 1037 1043 1050 1054 1109 1109 1235 1241 1342 1352 1358 1363 1402 1406 1411 1413 1640 1848 3087 3103 3121 3125 3141 3147 3152 3153 3159 3163", "poses_and_their_eV_above_it_on_the_structures_mesh": [["Mo to 1 Si; H to 1 Si", 0.0], ["Mo to 1 Si", 0.05]], "structure_Å": "Mo1 0.00 0.00 3.05; C2 1.39 0.58 4.76; H3 1.01 0.93 5.71; C4 1.68 -0.79 4.43; H5 1.54 -1.65 5.07; C6 2.22 -0.81 3.11; H7 2.54 -1.69 2.56; C8 2.24 0.53 2.63; H9 2.57 0.86 1.64; C10 1.72 1.40 3.64; H11 1.65 2.48 3.56; C12 -1.69 -0.94 4.32; H13 -1.51 -1.77 4.99; C14 -1.58 0.46 4.63; H15 -1.32 0.87 5.60; C16 -1.90 1.22 3.46; H17 -1.94 2.30 3.36; C18 -2.23 0.28 2.44; H19 -2.52 0.53 1.42; C20 -2.11 -1.04 2.96; H21 -2.27 -1.96 2.40; H22 0.01 1.05 1.66; H23 0.11 -1.47 2.20; Si(s) -0.03 -0.12 0.16"}, "doubts": ["Some of these results are doubtful; see the notes after them."], "notes_on_the_results": {"doubts": ["In DFT 1 of its 4 starts didn't stay whole, and the lowest of those became MoHCp2* + H*, so this minimum may be a high and short-lived one, whose energy is no guide to how strongly the face binds it."]}, "run_times": ["a search for a fragment's poses with the learned potential PET-MAD (135 atoms): 1,533 s on 16 vCPUs (AMD EPYC).", "relaxations with a learned potential, and not DFT (135 atoms): 31 s on one shared H100.", "rev-vdW-DF2 relaxation of a slab, 5 runs (112 to 135 atoms): 64 to 1,771 s each on 16 vCPUs (AMD EPYC, Intel Xeon).", "rev-vdW-DF2 single point on a slab, with a search for lower electronic states, 3 runs (112 to 135 atoms): 41 to 584 s each on 16 vCPUs (AMD EPYC, Intel Xeon).", "r²SCAN+rVV10 single point on a slab, with a search for lower electronic states, 2 runs (112 to 135 atoms): 120 to 130 s each on 16 vCPUs (AMD EPYC).", "optB88-vdW single point on a slab, with a search for lower electronic states, 2 runs (112 to 135 atoms): 40 to 53 s each on 16 vCPUs (AMD EPYC).", "RPBE single point on a slab, with a search for lower electronic states, 2 runs (112 to 135 atoms): 34 to 36 s each on 16 vCPUs (AMD EPYC).", "rev-vdW-DF2 force constants of an adsorbate by finite differences in the DFT code, 4 runs (135 atoms): 530 to 1,268 s each on 16 vCPUs (AMD EPYC, Intel Xeon)."]}